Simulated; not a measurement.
{"formula": "BaSn(SO4)2", "space_group": "P-3", "property": "effective masses", "method": {"name": "r²SCAN without spin–orbit coupling or phonons, as the bare bands' conductivity masses, averaged over each edge's carriers at 300 K", "program": "The DFT code and BoltzTraP2 26.3.1", "known_error": "We have no test on bands as narrow as its holes', whose masses depend strongly on the functional, and whose real carriers often hop as small polarons, while in our tests the electrons' masses of 12 semiconductors were 8% off HSE06's."}, "notes": ["A carrier's mass is the harmonic mean over directions.", "The distance to the next band is the least at one k-point, among the states within 0.1 eV of the edge.", "Spin–orbit coupling on its heavy atoms can change the masses markedly.", "Coordinates of k are in the reciprocal axes of the conventional cell.", "The remaining notes are on the crystal's structure and ground state.", "The gap in r²SCAN is typically 20 to 30% too narrow, by our tests."], "structure": {"cell": {"a": 5.154, "c": 8.264}, "sites": [["Ba", "1a", 0, 0, 0], ["Sn", "1b", 0, 0, 0.5], ["S", "2d", "1/3", "2/3", 0.2274], ["O", "2d", "1/3", "2/3", 0.0482], ["O", "6g", 0.0926, 0.3704, 0.2849]], "relaxed_in": "r²SCAN", "starting_structure": "a calculated one from the Alexandria database"}, "values": {"electron_mass_mₑ": 2.1, "electron_masses_by_direction_mₑ": {"in the ab plane": 1.4, "along c": 12}, "electron_density_of_states_mass_mₑ": 6.0, "effective_density_of_conduction_states_at_300_K_per_cm3": 3.7e+20, "conduction_bottom_at": "L", "distance_to_the_next_conduction_band_eV": 0.56, "hole_mass_mₑ": 5.5, "hole_masses_by_direction_mₑ": {"in the ab plane": 5.9, "along c": 4.8}, "hole_density_of_states_mass_mₑ": 7.6, "effective_density_of_valence_states_at_300_K_per_cm3": 5.2e+20, "valence_top_at": "near k = (0.66, −0.32, 0.38)", "distance_to_the_next_valence_band_eV": 1.07}, "ground_state": {"method": "r²SCAN", "program": "dft", "energy_above_hull_meV_per_atom": 91, "magnetic_order": "none"}, "run_times": {"this_property": ["r²SCAN single point with band energies, 2 runs (12 atoms, 48 k-points): 7 s (bands at 1 k-point) and 14 s (bands at 56 k-points) on 4 vCPUs (AMD EPYC).", "r²SCAN single point with band energies, 4 runs (12 atoms, 48 k-points): from 12 s (bands at 118 k-points) to 23 s (bands at 320 k-points) on 16 vCPUs (AMD EPYC), summing to 77 s.", "BoltzTraP2, band interpolation and Boltzmann transport (12 atoms, 3 bands, 418 irreducible k-points): 9 s on 4 vCPUs (AMD EPYC).", "Together these used 23 vCPU-minutes."]}}